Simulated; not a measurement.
{"formula": "Y3Ag3TiS8", "space_group": "R-3m", "property": "spin–orbit splittings at the band edges", "method": {"name": "r²SCAN with spin–orbit coupling", "program": "dft", "known_error": "In our tests on 11 semiconductors with no atom heavier than tellurium, r²SCAN's split-off energies were typically 5% under the measured ones (in Carrier and Wei, arXiv:cond-mat/0403409), while its gaps are usually too narrow, and its spin splittings have had only one test against measurement (Sakano et al., arXiv:1205.3005)."}, "notes": ["The bands, and so the gap, were made self-consistent with spin–orbit coupling, with no atom moved.", "The crystal has an inversion, which with time reversal keeps every level twofold, so no band's spins are split.", "Coordinates of k are in the reciprocal axes of the conventional cell.", "The remaining notes are on the crystal's structure and ground state.", "r²SCAN puts Cu's and Ag's filled d levels too high, so such a compound's gap is typically 0.6 to 1.1 eV too narrow, and can close."], "values": {"r²SCAN_gap_without_the_coupling_eV": 0.9, "r²SCAN_gap_with_the_coupling_eV": 0.9, "valence_top_at": "zone-boundary point k = (0.5, 0, 0.5)", "conduction_bottom_at": "zone-boundary point k = (0, 0, 1.5)", "valence_spin_splitting_meV": 0, "valence_spin_splitting_coefficient_α_eV_Å": 0, "conduction_spin_splitting_meV": 0, "conduction_spin_splitting_coefficient_α_eV_Å": 0}, "structure": {"cell": {"a": 7.798, "c": 18.936}, "sites": [["Ag", "9d", 0.5, 0, 0.5], ["Y", "9e", 0.5, 0, 0], ["Ti", "3a", 0, 0, 0], ["S", "6c", 0, 0, 0.2527], ["S", "18h", 0.1522, 0.8478, 0.0742]], "relaxed_in": "r²SCAN", "starting_structure": "a calculated one from the Alexandria database"}, "ground_state": {"method": "r²SCAN", "program": "dft", "energy_above_hull_meV_per_atom": 65, "magnetic_order": "none"}, "notes_on_the_results": {"notes": ["Without the coupling, the valence edge at the zone-boundary point k = (0.5, 0, 0.5) has three levels within 253 meV. With it, the second pair of levels there lies 186 meV lower than the first, and the third 252 meV lower. The closest fit to one threefold level has a split-off energy of under 1 meV. That doesn't count as a value, since unrelated levels can fit so small an energy by chance.", "Without the coupling, the conduction edge at the zone-boundary point k = (0, 0, 1.5) has three levels within 155 meV. With it, the second pair of levels there lies 149 meV higher than the first, and the third 163 meV higher. The closest fit to one threefold level has a split-off energy of 22 meV. That doesn't count as a value, since unrelated levels can fit so small an energy by chance."]}, "run_times": {"this_property": ["r²SCAN+SOC single point with band energies (15 atoms, 4×4×4 k-mesh, with a search for the band edges over many further k-points): 14 s on 16 vCPUs (AMD EPYC)."]}}